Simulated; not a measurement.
{"formula": "Zr2Ir5Al", "space_group": "Pbam", "property": "electric field gradients and quadrupole couplings", "method": {"name": "r²SCAN", "program": "dft", "known_error": "These runs use's own PAW data, which differ from the ground state's."}, "notes": ["The gradients are for atoms at rest. Vzz is the tensor's principal value of largest size. A coupling is the size of eQVzz/h, for the isotope's tabulated quadrupole moment Q (Stone, IAEA, INDC(NDS)-0833, 2021). A site's number counts its element's sites in the structure's order.", "Spin–orbit coupling is left out, which can move the gradients at and beside Ir. In our tests it moved some heavy elements' by next to nothing, and Bi's in Bi₂Se₃ by over half."], "caution": "Some of these results are doubtful; see the notes after them.", "structure": {"cell": {"a": 5.548, "b": 11.016, "c": 4.075}, "sites": [["Zr", "4g", 0.1921, 0.1379, 0], ["Ir", "2b", 0, 0, 0.5], ["Ir", "4g", 0.1944, 0.3895, 0], ["Ir", "4h", 0.055, 0.7513, 0.5], ["Al", "2d", 0, 0.5, 0.5]], "relaxed_in": "r²SCAN", "starting_structure": "a guess, made by putting other elements into another crystal's structure, and relaxing or resizing it with learned potentials"}, "values": {"sites": {"Zr": {"Vzz_1e21_V_per_m2": 1.38, "asymmetry": 0.58, "isotope": "91Zr", "quadrupole_coupling_size_MHz": 5.88, "highest_NQR_line_MHz": 1.67}, "Ir1": {"Vzz_1e21_V_per_m2": 11.7, "asymmetry": 0.6, "Vzz_axis": "at 48° to its shortest bond (to Zr)", "isotope": "191Ir", "quadrupole_coupling_size_MHz": 230, "highest_NQR_line_MHz": 122}, "Ir2": {"Vzz_1e21_V_per_m2": 10.6, "asymmetry": 0.78, "Vzz_axis": "at 51° to its shortest bond (to Al)", "isotope": "191Ir", "quadrupole_coupling_size_MHz": 210, "highest_NQR_line_MHz": 115}, "Ir3": {"Vzz_1e21_V_per_m2": -7.83, "asymmetry": 0.86, "Vzz_axis": "at 78° to its shortest bond (to Zr)", "isotope": "191Ir", "quadrupole_coupling_size_MHz": 155, "highest_NQR_line_MHz": 86.2}, "Al": {"Vzz_1e21_V_per_m2": -1.81, "asymmetry": 0.62, "isotope": "27Al", "quadrupole_coupling_size_MHz": 6.43, "highest_NQR_line_MHz": 1.81}}}, "ground_state": {"method": "r²SCAN", "program": "dft", "energy_above_hull_meV_per_atom": 0, "magnetic_order": "none"}, "notes_on_the_results": {"notes": ["By Löwdin's projections in the DFT code, Ir1's d orbitals hold 8.02 electrons, and dxy + dx²−y² − (dxz + dyz)/2 − dz² is −0.11, with z along the axis of Vzz; Ir2's d orbitals hold 8.04 electrons, and dxy + dx²−y² − (dxz + dyz)/2 − dz² is 0.00, with z along the axis of Vzz; Ir3's d orbitals hold 7.98 electrons, and dxy + dx²−y² − (dxz + dyz)/2 − dz² is +0.04, with z along the axis of Vzz. These counts move charge from anions to cations, so they compare only between sites with like neighbours, and to about 0.03 electron. A positive imbalance makes Vzz more positive, but uneven p orbitals, which aren't counted, often outweigh it.", "The gradient at Ir1, Ir2 and Ir3 is less sure than the known error says.", "At Zr and Al, a coarser mesh of k-points may change the gradient by up to a quarter, or by 0.04 × 10²¹ V/m² where it is small.", "Where the asymmetry is near 1, Vzz's sign and axis say little."]}, "run_times": {"this_property": ["r²SCAN single point with electric field gradients (16 atoms, 704 k-points): 69 s on 4 vCPUs (Intel Xeon).", "r²SCAN single point with electric field gradients on a coarser k-mesh as a check (16 atoms, 378 k-points): 52 s on 4 vCPUs (Intel Xeon).", "r²SCAN single point (16 atoms, 378 k-points): 20 s on 16 vCPUs (AMD EPYC).", "Together these used 13 vCPU-minutes."]}}